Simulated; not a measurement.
{"formula": "TlHgNpBr6", "space_group": "P312", "property": "relaxed structure and formation energy", "method": {"name": "r²SCAN+rVV10", "program": "dft", "known_error": "On compounds of Pa to Cm in our tests, with or without rVV10, it missed over 50 measured formation enthalpies by 0.07 to 0.08 eV per atom and 147 volumes by 2.2% on average."}, "notes": ["A learned potential took the relaxation's first steps, and DFT finished it. No distortion of lower symmetry was looked for, except any that an order of spins or orbitals brings, so the crystal may be unstable against one.", "The values with spin–orbit coupling rest on a further run, with no atom moved and the spins started along c. All the others leave it out. With Pa to Cm we haven't tested the coupling's effect on the formation energy against measurement, and it can differ much between functionals and between programs.", "The hull is built from a list of measured and predicted phases of these elements, in the same method. Most of those were relaxed by a learned potential and then loosely by DFT, which in a few left the potential's cell as it was.", "In our tests the cohesive energies of Th to Cm missed by up to 1 eV per atom.", "Without spin–orbit coupling, which lowers free atoms of Tl, Pb, Bi and Po, the cohesive energy is too high.", "Our list of phases has no other structure of this formula, so none was compared.", "A partly filled 5f shell has several states in r²SCAN, and a calculation can end in one that is up to 0.1 eV per atom above the lowest, with another gap and another ranking of the magnetic orders.", "The moments on neptunium are the spins alone, without the orbital moment, which opposes the spin and is usually as large or larger. The real moments on neptunium, and their order, may be quite different, or they may vanish.", "Neptunium has no stable isotope, so this crystal is radioactive.", "Its gap is called direct or indirect in the zone of the magnetic cell, which is twice as large as the crystal's primitive cell and folds its bands. r²SCAN puts the filled 5f levels of neptunium too high and the empty ones too low, so the real gap may be much wider than r²SCAN's, as it was by 1.5 to 2 eV in our tests of three dioxides.", "With spin–orbit coupling a gap in r²SCAN+rVV10 is usually too narrow, so it needn't be nearer the real one than the gap without.", "r²SCAN+rVV10 can choose the wrong magnetic order, or give one to a crystal that really has none."], "caution": "Some of these results are doubtful; see the notes after them.", "structure": {"cell": {"a": 7.401, "c": 6.494}, "sites": [["Tl", "1a", 0, 0, 0], ["Hg", "1d", "1/3", "2/3", 0.5], ["Np", "1e", "2/3", "1/3", 0], ["Br", "6l", 0.3655, 0.0035, 0.7382]], "relaxed_in": "r²SCAN+rVV10", "before_relaxation": {"source": "a calculated one from the Alexandria database", "space_group": "P312", "cell": {"a": 8.077, "c": 7.157}, "sites": [["Tl", "1a", 0, 0, 0], ["Hg", "1d", "1/3", "2/3", 0.5], ["Np", "1e", "2/3", "1/3", 0], ["Br", "6l", 0.3901, 0.0631, 0.781]]}}, "values": {"formation_energy_eV_per_atom": -1.143, "energy_above_hull_meV_per_atom": 132, "cohesive_energy_eV_per_atom": 3.02, "band_gap_eV": 0.74, "gap_is_direct": true, "least_direct_gap_eV": 0.74, "density_g_per_cm3": 6.05, "volume_Å3_per_atom": 34.23, "magnetic_order": "antiferromagnetic", "kind_of_order_is_decided_in_this_method": false, "net_moment_μB_per_formula_unit": 0.0, "formation_energy_with_spin_orbit_eV_per_atom": -1.096, "band_gap_with_spin_orbit_eV": 0.51, "dimensions_of_bonding": 3, "is_polar": false, "nearest_neighbours_Å": {"Hg–Br": 2.84, "Np–Br": 2.89, "Tl–Br": 3.18}, "neighbours": {"Tl": "6 Br at 3.18 Å [TlBr₆ octahedron, angles 85 to 94°]", "Hg": "6 Br at 2.84 Å [HgBr₆ octahedron, angles 81 to 93°]", "Np": "6 Br at 2.89 Å [NpBr₆ octahedron, angles 86 to 96°]", "Br": "1 Hg at 2.84 Å, 1 Np at 2.89 Å and 1 Tl at 3.18 Å"}, "lowest_mixture_of_other_formulas": [{"formula": "Tl2NpBr5", "space_group": "Pnma", "share_of_atoms": 0.444, "formation_energy_eV_per_atom": -1.484, "structure_is_by_analogy": true}, {"formula": "HgBr2", "space_group": "Cmc2_1", "share_of_atoms": 0.333, "formation_energy_eV_per_atom": -0.542, "structure_is_from": "the Materials Project"}, {"formula": "NpBr3", "space_group": "P6_3/m", "share_of_atoms": 0.222, "formation_energy_eV_per_atom": -1.952, "structure_is_from": "the Materials Project"}], "energy_above_that_mixture_meV_per_atom": 132}, "notes_on_the_results": {"notes": ["The crystal's relaxation moved far from the starting structure.", "Through its 6 Br, Tl shares edges with 3 Np, and corners with 6 Hg. Through its 6 Br, Hg shares corners with 6 Tl and 6 Np. Through its 6 Br, Np shares edges with 3 Tl, and corners with 6 Hg.", "The formation energy is relative to hcp Tl, solid Hg, α-Np and solid Br₂.", "The magnetic order is undecided, since the lowest states are too close to rank with confidence.", "The gap depends on the order: in r²SCAN+rVV10 and on the same k-points, another state, with a net moment of 4.0 μB per formula unit, has a gap that is 0.13 eV narrower.", "Spin–orbit coupling changes the gap by at most a third, and on average narrows the direct gaps by under a third of the least one, so the bands are taken not to be inverted by it."]}, "run_times": {"relaxation_and_ground_state": ["The learned potential PET-OMat, first guess at the structure, which DFT may not use (9 atoms): 7 s on 4 vCPUs (Intel Xeon).", "r²SCAN+rVV10 single point, 5 runs (9 atoms, spin-polarised): from 75 s (80 k-points, light settings) to 2.4 min (3×3×3 k-mesh) on 4 vCPUs (Intel Xeon), summing to 8.7 min.", "r²SCAN+rVV10 single point, 10 runs (spin-polarised): from 27 s (18 atoms, 48 k-points, light settings) to 8.4 min (36 atoms, 24 k-points, light settings) on 16 vCPUs, summing to 18 min.", "r²SCAN+rVV10 relaxation, 5 runs (spin-polarised): from 2.2 min (9 atoms, 324 k-points, 2 steps) to 7.5 min (9 atoms, 5×5×5 k-mesh, 15 steps) on 16 vCPUs (Intel Xeon), summing to 21 min.", "r²SCAN+rVV10 single point with band energies, 4 runs (18 atoms, spin-polarised): from 69 s (196 k-points, bands at 23 k-points) to 4.4 min (196 k-points, bands at 52 k-points) on 16 vCPUs, summing to 10 min.", "r²SCAN+rVV10+SOC single point with band energies, 2 runs (18 atoms, 32 k-points): 5.0 min (bands at 9 k-points) and 20 min (with a search for the band edges over many further k-points) on 16 vCPUs (Intel Xeon).", "Together these used 20 vCPU-hours."]}}